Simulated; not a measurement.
{"formula": "CsRbAgCl3", "space_group": "P2_1/m", "property": "spin–orbit splittings at the band edges", "method": {"name": "r²SCAN with spin–orbit coupling", "program": "dft", "known_error": "In our tests on 11 semiconductors with no atom heavier than tellurium, r²SCAN's split-off energies were typically 5% under the measured ones (in Carrier and Wei, arXiv:cond-mat/0403409), while its gaps are usually too narrow, and its spin splittings have had only one test against measurement (Sakano et al., arXiv:1205.3005)."}, "notes": ["The bands, and so the gap, were made self-consistent with spin–orbit coupling, with no atom moved.", "The crystal has an inversion, which with time reversal keeps every level twofold, so no band's spins are split.", "Coordinates of k are in the reciprocal axes of the conventional cell.", "The remaining notes are on the crystal's structure and ground state.", "r²SCAN+rVV10 puts Cu's and Ag's filled d levels too high, so such a compound's gap is typically 1 to 2 eV too narrow, and can close."], "structure": {"cell": {"a": 9.909, "b": 4.435, "c": 9.843, "beta": 100.44}, "sites": [["Cs", "2e", 0.1739, 0.25, 0.2104], ["Rb", "2e", 0.6469, 0.25, 0.1674], ["Ag", "2e", 0.0848, 0.25, 0.5901], ["Cl", "2e", 0.108, 0.25, 0.8491], ["Cl", "2e", 0.5842, 0.25, 0.8368], ["Cl", "2e", 0.8142, 0.25, 0.4957]], "relaxed_in": "r²SCAN+rVV10", "starting_structure": "a calculated one from the Alexandria database"}, "values": {"r²SCAN_gap_without_the_coupling_eV": 3.29, "r²SCAN_gap_with_the_coupling_eV": 3.23, "valence_top_at": "zone-boundary point k = (0.5, 0, −0.5)", "conduction_bottom_at": "Γ", "valence_spin_splitting_meV": 0, "valence_spin_splitting_coefficient_α_eV_Å": 0, "conduction_spin_splitting_meV": 0, "conduction_spin_splitting_coefficient_α_eV_Å": 0}, "ground_state": {"method": "r²SCAN+rVV10", "program": "dft", "energy_above_hull_meV_per_atom": 55, "magnetic_order": "none"}, "notes_on_the_results": {"notes": ["Without the coupling, neither edge is a threefold level that lies clear of the other bands, so no split-off energy is given."]}, "run_times": {"this_property": ["r²SCAN single point, 2 runs (12 atoms): 14 s (30 k-points) and 28 s (90 k-points) on 4 vCPUs (Intel Xeon).", "r²SCAN single point with band energies (12 atoms, 30 k-points, bands at 71 k-points): 14 s on 16 vCPUs (Intel Xeon).", "r²SCAN single point with band energies (12 atoms, 30 k-points, bands at 10 k-points): 12 s on 4 vCPUs (Intel Xeon).", "r²SCAN+SOC single point with band energies (12 atoms, 30 k-points, with a search for the band edges over many further k-points): 8 s on 16 vCPUs (AMD EPYC).", "Together these used 9.5 vCPU-minutes."]}}